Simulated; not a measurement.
{"formula": "CrV3Se6", "space_group": "R3", "property": "plasma frequency and Fermi velocity", "method": {"name": "r²SCAN", "program": "The DFT code and BoltzTraP2 26.3.1", "known_error": "In our tests on 28 metals, its plasma frequencies missed the measured ones by 13% in the median and were mostly too high, most of all in the magnets Fe and FeSn, at 1.7 and 2.6 times the measured."}, "notes": ["BoltzTraP2 interpolated the bands from 1342 irreducible k-points. The sums over the Fermi surface are at 300 K, without spin–orbit coupling. The plasma frequency is Drude's, unscreened. All electrons are taken to have one mean free path λ, which isn't calculated. Correlations that make electrons heavier are left out.", "These are the figures of the magnetic order that is given, and can change much with that order.", "The remaining notes are on the crystal's structure and ground state.", "Without a U, r²SCAN can turn an insulating sulfide or selenide with moments into a metal, as r²SCAN did GaV₄S₈ in our tests, though most such metals had no gap in HSE06 either.", "r²SCAN can give a metal moments that are too large, or that the real one lacks, and can choose the wrong order."], "caution": "The crystal's structure or ground state is in some doubt; see the notes after the results.", "structure": {"cell": {"a": 6.403, "c": 17.006}, "sites": [["Cr", "3a", 0, 0, 0], ["V", "3a", 0, 0, 0.18], ["V", "3a", 0, 0, 0.5029], ["V", "3a", 0, 0, 0.6815], ["Se", "9b", 0.0133, 0.3439, 0.2608], ["Se", "9b", 0.0132, 0.6685, 0.7601]], "relaxed_in": "r²SCAN", "starting_structure": "a calculated one from the Alexandria database"}, "values": {"plasma_frequency_eV": 0.79, "rms_fermi_velocity_1e5_m_per_s": 0.84, "resistivity_times_mean_free_path_1e-16_ohm_m2": 71.6, "spin_polarisation_of_current_percent": 95}, "ground_state": {"method": "r²SCAN", "program": "dft", "energy_above_hull_meV_per_atom": 53, "magnetic_order": "ferromagnetic"}, "notes_on_the_results": {"notes": ["The resistivity times λ is 70.6 × 10⁻¹⁶ Ω m² in the ab plane and 73.8 along c, with a harmonic mean of 71.6.", "The mean plasma frequency is 0.78 eV for the majority spin and 0.12 eV for the minority spin, which add in squares. In these sums the two spins have 0.67 and 0.00 states per eV and atom. With one relaxation time, the current's spin polarisation is 95%, in favour of the majority spin.", "The remaining notes are on the crystal's structure and ground state.", "The V ions lie on a symmetry axis and, by a rough count from the net moment, may have their d level partly filled, and no run started from a Jahn–Teller distortion that alternates from ion to ion. So r²SCAN could have missed a gap that needs such a distortion, or an order of the orbitals or charges."]}, "run_times": {"this_property": ["r²SCAN single point with band energies, 9 runs (10 atoms, 448 k-points, spin-polarised): from 49 s (bands at 74 k-points) to 2.6 min (bands at 447 k-points) on 16 vCPUs, summing to 14 min.", "BoltzTraP2, band interpolation and Boltzmann transport, 4 runs (10 atoms, 10 bands): from 3 s (74 irreducible k-points) to 12 s (1,342 irreducible k-points) on 4 vCPUs (AMD EPYC), summing to 24 s.", "Together these used 3.8 vCPU-hours."]}}